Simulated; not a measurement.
{"formula": "GaAl2As3", "space_group": "Cc", "property": "point defect", "of": {"defect": "Si on Al's site", "site": ["Al", "4a", 0.0001, 0.2499, 0.4999]}, "method": {"name": "DD-RSH-CAM supercell at one k-point, with the atoms held where r²SCAN left them after a search in PBEsol, and corrected for its size", "program": "VASP 6.6.1, with our DFT code for the band gap and the permittivities, and pydefect 0.10.1 for the correction", "known_error": "Seventeen donors' levels were 0.19 eV from measured ones on average, but the six deeper than 0.1 eV were 0.4 off and the worst 1.7."}, "notes": ["Only the nearest neighbours are listed, so longer bonds may be left out.", "A shallow level's depth isn't the hybrid's own, since the model takes its mass and permittivity from the study in r²SCAN.", "The remaining notes are on the crystal's structure and ground state.", "The gap in r²SCAN is typically 20 to 30% too narrow, by our tests."], "structure": {"cell": {"a": 6.948, "b": 12.043, "c": 6.948, "beta": 109.41}, "sites": [["Ga", "4a", 0, 0.0831, 0], ["Al", "4a", 0.0001, 0.2499, 0.4999], ["Al", "4a", 0.4993, 0.0834, 0.4999], ["As", "4a", 0.3745, 0.4166, 0.1248], ["As", "4a", 0.3749, 0.2501, 0.6251], ["As", "4a", 0.3752, 0.0834, 0.125]], "relaxed_in": "r²SCAN", "starting_structure": "a calculated one from the Alexandria database"}, "values": {"host_band_gap_eV": 2.16, "stable_charges": [1, 0], "transition_levels": [{"charges": "+1/0", "above_valence_band_eV": 2.12, "below_conduction_band_eV": 0.04, "kind": "shallow donor"}]}, "ground_state": {"method": "r²SCAN", "program": "our DFT code", "energy_above_hull_meV_per_atom": 3, "magnetic_order": "none"}, "notes_on_the_results": {"notes": ["Charges from +1 to −1 were calculated, in a supercell of 48 atoms whose images lie 10.6 Å apart. There, at one mean-value k-point, away from Γ, VASP relaxed 13 defect structures with PBEsol, and then, with r²SCAN, the best at each charge that the defect held. A relaxation stops, often at its first step in the second functional, once it is predicted to gain under 4 meV more in the first or 8 meV in the second, and that gain is counted. One that runs out of steps may have up to 50 meV left. The size correction (after Kumagai and Oba) uses a static permittivity of 11.2. Of two sites it is on the one that is lowest at a charge of +1, by 0.00 eV in PBEsol. Its other charges were started only there, and on another site its levels may differ.", "VASP then ran DD-RSH-CAM on two of the defect's structures and on the perfect cell, with the atoms held. Those are the states that were stable in r²SCAN or might become so, and the hybrid hasn't tested any other charge. The valence-band top is the perfect cell's highest level, moved by r²SCAN's step from its k-point to the true top, and the gap of 2.2 eV is DD-RSH-CAM's by our DFT code. DD-RSH-CAM's share of exact exchange falls from 100% at short range to 11% at long range, which is the inverse of the crystal's electronic permittivity, and is half way between at 0.4 Å.", "As the Fermi level rises through the gap, the defect's charge goes from +1 to 0. (+1/0) is shallow: no deeper state of its electron was found, and a hydrogen-like model with a calculated band mass of 0.35 free-electron masses binds it by roughly 0.038 eV. No negative state was found to be stable in the gap (though −1 misses by only 0.04 eV).", "Counting from the valence-band top, the study from r²SCAN's energies, in HSE06's gap of 2.1 eV, has (+1/−1) at 2.03 eV. That puts (+1/−1) 0.05 eV below HSE06's conduction-band bottom.", "At a charge of +1, it has 4 As at 2.40 Å, where Al had 4 As at 2.46 Å."]}, "run_times": {"this_property": ["Our DFT code, r²SCAN DFPT permittivity and Born charges with their ground state (12 atoms, 4×4×4 k-mesh, 6×6×6 k-mesh for the density and further k-points of its own for the field's response): 7 s on one H100 GPU.", "Our DFT code, RPA@r²SCAN dielectric matrix at one q-point with its ground state (12 atoms, 3 k-points, 1,144 empty bands, 150 eV screening cutoff): 32 s on 16 vCPUs (Intel Xeon).", "Our DFT code, DD-RSH-CAM single point (12 atoms, 36 k-points): 65 s on 16 vCPUs (Intel Xeon 6975P-C).", "Our DFT code, DD-RSH-CAM's screened stand-in single point with band energies (12 atoms, 36 k-points, bands at 1 k-point): 59 s on 16 vCPUs (AMD EPYC).", "Our DFT code, r²SCAN single point (12 atoms, 36 k-points): 12 s on 4 vCPUs (AMD EPYC).", "Our DFT code, HSE06 single point with band energies (12 atoms, 36 k-points, bands at 1 k-point): 69 s on 16 vCPUs (AMD EPYC).", "Our DFT code, r²SCAN single point with band energies (12 atoms, 80 k-points, bands at 4 k-points): 15 s on 4 vCPUs (AMD EPYC).", "Our DFT code, r²SCAN DFPT Γ-point phonons, permittivity and Born charges with their ground state (12 atoms, 4×4×4 k-mesh, 6×6×6 k-mesh for the density and further k-points of its own for the field's response): 83 s on 16 vCPUs (AMD EPYC).", "pydefect, finite-size charge corrections, 14 runs: 2 to 3 s each on 4 vCPUs, summing to 29 s.", "Its runs, timed or not, include those on the perfect crystal, and the semilocal search for the defect's structures."]}}